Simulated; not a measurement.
{"formula": "FeNi2GaN", "space_group": "P4/mmm", "property": "magnetocrystalline anisotropy and orbital moments", "method": {"name": "r²SCAN with spin–orbit coupling, in the projected form, by second variation, summed by tetrahedra", "program": "dft", "known_error": "On 20 ferromagnetic metals in our tests, given their measured structures and orders, it had the measured easy direction for 16 and the anisotropy constant within a factor of two for 10, but another order can reverse its sign. r²SCAN has no unique form for spins that can tilt. On 60 random magnets with small cells, in the DFT code but with smearing, older PAW data and coarser k-meshes, the spin–orbit part in its multicollinear form, which we trust less, differed from the projected form's by a median of 21%, and had the other sign for 6. In the projected form, second variation came within 10% of self-consistent runs for 56 of the 58 of those that had both."}, "notes": ["The anisotropy is for 0 K, and includes the dipolar energy. We haven't tested the orbital moments against measurements.", "The remaining notes are on the crystal's structure and ground state.", "r²SCAN can give a metal moments that are too large, or that the real one lacks, and can choose the wrong order."], "values": {"anisotropy_constant_MJ_per_m3": -0.84, "anisotropy_energy_meV_per_magnetic_atom": -0.28, "easy_plane_at_right_angles_to": "c", "direction_is_clear_of_the_k_point_error": true, "field_that_turns_it_out_of_the_plane_T": 4.3, "spin_magnetisation_T": 0.48, "orbital_moments_μB": {"spins along c": {"Fe": 0.043, "Ni": 0.009, "Ga": -0.003, "N": -0.001}, "spins along a": {"Fe": 0.011, "Ni": 0.01, "Ga": -0.001, "N": 0.004}}}, "structure": {"cell": {"a": 3.759, "c": 3.776}, "sites": [["Fe", "1a", 0, 0, 0], ["Ni", "2e", 0, 0.5, 0.5], ["Ga", "1c", 0.5, 0.5, 0], ["N", "1b", 0, 0, 0.5]], "relaxed_in": "r²SCAN", "starting_structure": "a calculated one from the Alexandria database"}, "ground_state": {"method": "r²SCAN", "program": "dft", "energy_above_hull_meV_per_atom": 158, "magnetic_order": "ferromagnetic"}, "notes_on_the_results": {"notes": ["Spin–orbit coupling is added to the collinear state by second variation. In r²SCAN the spin moments within atomic spheres are Fe 2.18, Ga −0.06, N 0.05 μB.", "The spins lie in the plane at right angles to c. Along c they cost 0.279 meV per magnetic atom more, so K = −0.84 MJ/m³, to within about 0.03 from the k-points and how they are summed.", "In meV per magnetic atom, the energy along a less that along c is made of −0.291 from spin–orbit coupling in second variation with smearing, +0.001 from removing the smearing and +0.012 from the dipolar fields between the atoms (without a sample's shape). Half the change in each element's spin–orbit energy is Fe −0.139, Ni −0.177, Ga +0.028, N −0.001. That splits what two elements cause together equally between them, and would add up to the first part if second order were exact.", "Orbital moments are means over a site's atoms, projected on orthogonalised (Löwdin) atomic orbitals, in second variation, and positive where parallel to the atom's spin.", "As a magnet it has no easy axis, and so no magnetic hardness.", "The dipolar part is summed over the spin density of the run without spin–orbit coupling. It leaves out each atom's field on itself, taking an atom to be all the points that lie nearest to it. With touching spheres as the atoms, it would be +0.004 meV per magnetic atom, in place of +0.012.", "In its projected form, r²SCAN sees the spin density only along the direction that is being tested, so a tilt of the spins away from that direction has no exchange field.", "The finest k-mesh has 5,488 points. The directions' energies are summed on it by tetrahedra, which have no smearing but converge more slowly with the k-mesh. The density, the spin and orbital moments and the elements' shares have a Gaussian smearing of 0.1 eV. The PAW data and the cutoff, of 561 eV, are the defaults of the DFT code."]}, "run_times": {"this_property": ["r²SCAN single point (5 atoms, 686 k-points, spin-polarised): 13 s on 4 vCPUs (Intel Xeon).", "NumPy and SciPy, dipolar sum over the spin density: 2 s on 4 vCPUs (Intel Xeon).", "r²SCAN single point with force-theorem magnetic anisotropy, continued from the converged state (5 atoms, 686 k-points, 5,488-point k-mesh for the non-self-consistent bands, spin-polarised): 80 s on 4 vCPUs (Intel Xeon).", "Together these used 6.3 vCPU-minutes."]}}